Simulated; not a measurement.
{"property": "adsorption energy", "adsorbate": "H2Se", "adsorbate_name": "hydrogen selenide", "adsorbate_formula": "H2Se", "surface": "bare TiN(100)", "series": ["Adsorption of the hydrides of Ge, As, Se and Br on bare TiN(100), changing the element", "Adsorption of the hydrides of group 16 on bare TiN(100), changing the element", "Adsorption of H2Se on the metals, nitrides and oxides that meet in selective deposition, changing the surface"], "definition": "The energy of the slab with one adsorbate, less those of the relaxed clean slab and the free adsorbate, so that a negative one means binding. It has no zero-point, thermal or spin–orbit term.", "method": "Plane-wave PAW DFT, with a dipole correction and Gaussian smearing of 0.2 eV, extrapolated to none. r²SCAN+rVV10 relaxed the slabs at a cutoff of 570 eV with a shifted 2×2 mesh, and their energies are single points with a Γ-centred 3×3 mesh. rev-vdW-DF2, vdW-DF2 and RPBE each relaxed the lowest structure and its references again, with no search of its own (so a looser form may be lower in it) and with the slab scaled to its own lattice, at 510 eV (570 for vdW-DF2). The free adsorbate is in a box, at Γ with 0.01 eV of smearing. The DFT code's cutoffs are the middle of a smooth edge, and its single points have its search for lower electronic states. The slab's runs have no spin.", "slab": "The slab was cut from the bulk crystal, with 4 atomic layers. The lowest 2 are held at the bulk's places. Its cell has 52 Ti and 52 N, and one adsorbate on one side, which is 0.86 per nm².", "search": "The learned potential PET-MAD with D3 and another learned potential proposed poses from 208 starts and 24 further moves. DFT took a few steps in 9 trials, and went on to relax 4. The search was for the whole molecule, and didn't look for its reactions, whose products may lie much lower. Starts were put in contact, so a barrier may lie between the gas and a structure here.", "known_errors": "Against 5 measured energies of small molecules on RuO₂, IrO₂ and TiN, r²SCAN+rVV10 failed our check. It missed them by 0.47 eV on average (41% of their mean), mostly binding too strongly. The other methods' errors in the energies were 31% in rev-vdW-DF2, 17% in vdW-DF2 and 36% in RPBE. None of those adsorbates had Se. Against the RPA on its own structures, on Cu, Ru, Mo and TiN, r²SCAN+rVV10 bound molecules more strongly by 0.42 eV on average (44%, in 38 cases), and atoms and radicals by 0.45 eV (12%, in 17). rev-vdW-DF2 did so by 21% and 13%. In 70 random cases, two searches that were at least as thorough as this one differed by over 0.05 eV in five (by up to 1.2 eV, or about 50%), and in a sixth only one of them found a minimum with the molecule whole. So a lower structure is missed in a few per cent or more. In 25 cases, 1.3 to 2 times the area moved the energy by 0.02 eV on average (1%), and 0.19 at most. On ten metallic faces two more held layers moved CO's and O's energies by 0.06 eV on average (2%), and by 0.13 at most. ", "doubts": ["Some of these results are doubtful; see the notes after them."], "adsorption_energy_eV": {"r²SCAN+rVV10": -0.57, "rev-vdW-DF2": -0.52, "vdW-DF2": -0.43, "RPBE": -0.07}, "agreement": "The 4 functionals agree on the sign. They span 0.50 eV, or 88% of r²SCAN+rVV10's value.", "in_r²SCAN+rVV10": {"geometry": {"about": "A bond here is a distance within 0.4 Å of the sum of two covalent radii, or 0.3 Å with H.", "binding": "Its Se is bonded to 1 Ti of the surface.", "bonds_to_the_surface": {"adsorbate Se (which had bonds to 2 H) to surface Ti (which had 5 N among its neighbours)": {"ang": [2.81], "bond_index_ICOBI": [0.28]}}, "height_of_its_lowest_Se_over_the_outermost_N_and_Ti_ang": 2.79, "its_most_changed_bonds_free_and_adsorbed_ang": {"Se–H": [[1.463, 1.472], [1.463, 1.472]]}, "angles_free_and_adsorbed_deg": {"at its bonded Se": [[90.7], [90.6]]}, "largest_move_in_the_slab_but_for_H_ang": {"Ti": 0.06}, "shortest_distance_to_its_periodic_images_ang": 9.04}, "parts_of_the_energy_eV": {"straining_the_slab": 0.04, "straining_the_adsorbate": 0.0, "joining_the_two_in_those_shapes": -0.61}, "rVV10's_term_within_the_whole_eV": -0.2, "bader_charges_e": {"net_on_the_adsorbate's_atoms": 0.01, "at_its_closest_bonds_before_and_after": {"adsorbate Se (which had bonds to 2 H)": [0.15, 0.14], "surface Ti (which had 5 N among its neighbours)": [1.84, 1.83]}}, "dipole_of_the_free_adsorbate_debye": 0.66, "work_function_clean_and_covered_eV": [2.78, 2.57], "d_band_centre_of_the_clean_site_from_the_fermi_level_eV": {"Ti": 0.83}, "vibrations": {"about": "Harmonic and unscaled. The slab is fixed but for atoms bonded to the adsorbate (unless 6.5 or more times as heavy as their partner), so some modes are partly the slab's. The zero-point change is with all of it fixed. The adsorbed list has only modes with over 12% of their kinetic energy on the adsorbate, so it may lack the Se–Ti stretching against the surface, in which mostly the slab's lighter atom moves. Modes against the surface are rough, and those under 100 cm⁻¹ aren't listed.", "free_per_cm": [2440, 2426, 1061], "adsorbed_per_cm": [2352, 2347, 1037, 363, 333], "change_of_zero_point_energy_on_adsorption_eV": 0.04}, "structure": {"about": "In Å, from the slab's nearest atom, with z along the outward normal.", "cell_ang": [[10.77, 0.0, 0.0], [0.0, 10.77, 0.0], [0.0, 0.0, 23.0]], "adsorbate": ["Se 0.11 0.16 2.81", "H -1.29 -0.14 3.17", "H 0.51 -1.21 3.16"], "nearest_atoms_of_the_slab": ["Ti 0.00 0.00 0.00", "N 0.42 -2.08 0.09", "N -2.08 -0.41 0.09", "N 2.09 0.42 0.09", "N -0.41 2.09 0.09", "Ti 2.49 -1.66 -0.06", "Ti -2.49 1.66 -0.06", "Ti 1.66 2.49 -0.06", "Ti -1.66 -2.49 -0.06", "Ti 0.83 -4.14 -0.06"]}}, "as_the_other_functionals_relaxed_it": {"rev-vdW-DF2": {"lattice_longer_by_percent": 0.1, "bond_from_its_Se_to_Ti_ang": 2.81}, "vdW-DF2": {"lattice_longer_by_percent": 2.5, "bond_from_its_Se_to_Ti_ang": 2.95}, "RPBE": {"lattice_longer_by_percent": 1.2, "bond_from_its_Se_to_Ti_ang": 3.06}}, "orbital_levels_from_the_vacuum_eV": {"about": "An empty level within 1.2 eV of the vacuum is left out.", "r²SCAN+rVV10": {"free_adsorbate": {"highest_filled": -6.19}}}, "notes_on_the_results": {"doubts": ["In r²SCAN+rVV10, the DFT code gave the warning density_in_vacuum for the slab with the adsorbate.", "In rev-vdW-DF2, the DFT code gave the warning density_in_vacuum for the slab with the adsorbate.", "In RPBE, the DFT code gave the warning density_in_vacuum for the slab with the adsorbate."]}, "runs_below": "They are those on the slab with its adsorbate, and any that ran out of memory. The references' had like inputs, and are left out with their warnings. The first steps were stopped after six on purpose, which the DFT code can call a failure.", "run_times": ["relaxations with a learned potential, and not DFT (107 atoms): 20 s on one shared H100.", "search for poses with the learned potential PET-MAD-S 1.6.0 and D3 (107 atoms): 319 s on 16 vCPUs (Intel Xeon).", "r²SCAN+rVV10 first steps from several poses in the DFT code, 3 runs (107 atoms): 168 to 1,085 s each on 8 vCPUs (AMD EPYC).", "r²SCAN+rVV10 relaxation, 3 runs (107 atoms): 88 to 247 s each on 8 vCPUs (AMD EPYC).", "r²SCAN+rVV10 forces at displaced structures, for vibrations, in the DFT code (107 atoms): 1,291 s on 8 vCPUs (AMD EPYC).", "run in the DFT code that needed more memory: 378 s on 8 vCPUs (AMD EPYC).", "r²SCAN+rVV10 single point (107 atoms): 588 s on 16 vCPUs (AMD EPYC).", "r²SCAN+rVV10 single point (107 atoms): 356 s on 8 vCPUs (AMD EPYC).", "rev-vdW-DF2 relaxation (107 atoms): 151 s on 8 vCPUs (AMD EPYC).", "rev-vdW-DF2 single point (107 atoms): 91 s on 8 vCPUs (AMD EPYC).", "vdW-DF2 relaxation (107 atoms): 144 s on 8 vCPUs (AMD EPYC).", "vdW-DF2 single point (107 atoms): 114 s on 8 vCPUs (AMD EPYC).", "RPBE relaxation (107 atoms): 121 s on 8 vCPUs (AMD EPYC).", "RPBE single point (107 atoms): 73 s on 8 vCPUs (AMD EPYC)."]}